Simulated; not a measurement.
{"formula": "HfZrAl2", "space_group": "Amm2", "property": "plasma frequency and Fermi velocity", "method": {"name": "r²SCAN", "program": "The DFT code and BoltzTraP2 26.3.1", "known_error": "In our tests on 28 metals, its plasma frequencies missed the measured ones by 13% in the median and were mostly too high, most of all in the magnets Fe and FeSn, at 1.7 and 2.6 times the measured."}, "notes": ["BoltzTraP2 interpolated the bands from 1197 irreducible k-points. The sums over the Fermi surface are at 300 K, without spin–orbit coupling. The plasma frequency is Drude's, unscreened. All electrons are taken to have one mean free path λ, which isn't calculated. Correlations that make electrons heavier are left out."], "structure": {"cell": {"a": 4.274, "b": 3.308, "c": 10.86}, "sites": [["Hf", "2a", 0, 0, 0], ["Zr", "2b", 0.5, 0, 0.3219], ["Al", "2a", 0, 0, 0.7311], ["Al", "2b", 0.5, 0, 0.5898]], "relaxed_in": "r²SCAN", "starting_structure": "a calculated one from the Alexandria database"}, "values": {"plasma_frequency_eV": 4.64, "rms_fermi_velocity_1e5_m_per_s": 5.4, "resistivity_times_mean_free_path_1e-16_ohm_m2": 12.9, "lowest_plasma_frequency_eV": 3.45, "highest_plasma_frequency_eV": 6.27, "resistivity_times_mean_free_path_along_best_axis_1e-16_ohm_m2": 7.21, "resistivity_times_mean_free_path_along_worst_axis_1e-16_ohm_m2": 21.7}, "ground_state": {"method": "r²SCAN", "program": "dft", "energy_above_hull_meV_per_atom": 33, "magnetic_order": "none"}, "notes_on_the_results": {"notes": ["The plasma frequency is 6.27 eV along b, 3.64 along a and 3.45 along c, with a root mean square of 4.64. On their own k-mesh, these sums have 0.54 states per eV and atom at the Fermi level.", "The resistivity times λ is 7.21 × 10⁻¹⁶ Ω m² along b, 21.2 along a and 21.7 along c, with a harmonic mean of 12.9."]}, "run_times": {"this_property": ["r²SCAN single point with band energies, 4 runs (4 atoms, 576 k-points): from 13 s (bands at 192 k-points) to 19 s (bands at 320 k-points) on 4 vCPUs (AMD EPYC), summing to 66 s.", "r²SCAN single point with band energies (4 atoms, 576 k-points, bands at 1,197 k-points): 9 s on 16 vCPUs (AMD EPYC).", "BoltzTraP2, band interpolation and Boltzmann transport, 3 runs (4 atoms, 5 bands): from 6 s (428 irreducible k-points) to 14 s (1,197 irreducible k-points) on 4 vCPUs (AMD EPYC), summing to 28 s.", "Together these used 8.7 vCPU-minutes."]}}